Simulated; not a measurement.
{"formula": "Y6ZnSe3S2", "space_group": "C2/m", "property": "Bader charges", "method": {"name": "r²SCAN, with Bader's analysis of the density", "program": "our DFT code", "known_error": "In our tests on over 100 crystals, our DFT code's and VASP's mean charges of an element differed by 0.01 e in the median, and by about 0.3 e at most, in perchlorates, where our DFT code's match a calculation with all the electrons."}, "notes": ["A Bader charge is not an oxidation state: in a salt it's usually smaller, and in an alloy it also counts how the atoms share the space.", "Our own script averages the atoms' charges, and gives any maximum of the density on a bond between two like atoms of a non-metal or metalloid to those atoms.", "Electrons between the atoms, as in an electride, count as an atom's unless the density has a maximum there."], "values": {"mean_charges_e": {"Y": 1.71, "Zn": -2.22, "Se": -1.56, "S": -1.67}, "mean_basin_volumes_Å3": {"Y": 16.1, "Zn": 32.0, "Se": 31.7, "S": 28.0}}, "structure": {"cell": {"a": 6.975, "b": 12.052, "c": 7.043, "beta": 109.17}, "sites": [["Y", "4i", 0.2527, 0, 0.7654], ["Y", "8j", 0.2434, 0.1655, 0.2348], ["Zn", "2a", 0, 0, 0], ["Se", "2d", 0, 0.5, 0.5], ["Se", "4h", 0, 0.1688, 0.5], ["S", "4g", 0, 0.334, 0]], "relaxed_in": "r²SCAN", "starting_structure": "a calculated one from the Alexandria database"}, "ground_state": {"method": "r²SCAN", "program": "our DFT code", "energy_above_hull_meV_per_atom": 0, "magnetic_order": "none"}, "run_times": {"this_property": ["Our DFT code, r²SCAN single point with Bader charges (12 atoms, 288 k-points): 18 s on 16 vCPUs (AMD EPYC)."]}}